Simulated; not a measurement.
{"formula": "Ca2Cu3", "space_group": "P-3m1", "property": "relaxed structure and formation energy", "method": {"name": "r²SCAN+rVV10", "program": "dft", "known_error": "On layered crystals in our tests, it missed measured formation enthalpies by 0.08 eV per atom and volumes by 1.9% on average. Its competing phases and elements may have used any of our builds. Put on one zero, their energies agreed within 0.13 meV per atom in nine of ten, but about one magnetic run in fifty ended in another state."}, "notes": ["A learned potential took the relaxation's first steps, and DFT finished it. No distortion of lower symmetry was looked for, except any that an order of spins or orbitals brings, so the crystal may be unstable against one.", "The hull is built from a list of measured and predicted phases of these elements, in the same method. Most of those were relaxed by a learned potential and then loosely by DFT, which in a few left the potential's cell as it was.", "In our tests the cohesive energies of 22 transition metals missed by 0.4 eV per atom on average, and a compound carries its elements' errors in proportion.", "The states at the Fermi level are averaged over about 0.1 eV.", "A label such as Cu1 counts that element's sites, in the structure's order.", "The formation energy is relative to fcc Ca and fcc Cu."], "caution": "Some of these results are doubtful; see the notes after them.", "structure": {"cell": {"a": 4.101, "c": 8.006}, "sites": [["Ca", "2d", "1/3", "2/3", 0.2921], ["Cu", "1a", 0, 0, 0], ["Cu", "2d", "1/3", "2/3", 0.9415]], "relaxed_in": "r²SCAN+rVV10", "before_relaxation": {"source": "a calculated one from the Alexandria database", "space_group": "P-3m1", "cell": {"a": 4.161, "c": 7.997}, "sites": [["Ca", "2d", "1/3", "2/3", 0.2945], ["Cu", "1a", 0, 0, 0], ["Cu", "2d", "1/3", "2/3", 0.9392]]}}, "values": {"formation_energy_eV_per_atom": -0.048, "energy_above_hull_meV_per_atom": 41, "cohesive_energy_eV_per_atom": 3.41, "band_gap_eV": 0.0, "states_at_fermi_level_per_eV_per_atom": 0.5, "unenhanced_sommerfeld_coefficient_mJ_per_K2_per_mol_of_atoms": 1.17, "density_g_per_cm3": 3.86, "volume_Å3_per_atom": 23.32, "magnetic_order": "none", "dimensions_of_bonding": 2, "is_polar": false, "nearest_neighbours_Å": {"Cu–Cu": 2.41, "Ca–Cu": 2.81}, "neighbours": {"Ca": "7 Cu (1 at 2.81, 3 at 3.02 and 3 at 3.33 Å)", "Cu1": "6 Cu at 2.41 Å and 6 Ca at 3.33 Å [distorted icosahedron]", "Cu2": "6 Cu (3 at 2.41 and 3 at 2.55 Å) and 4 Ca (1 at 2.81 and 3 at 3.02 Å)"}, "lowest_mixture_of_other_formulas": [{"formula": "CaCu", "space_group": "P2_1/m", "share_of_atoms": 0.7, "formation_energy_eV_per_atom": -0.084, "structure_is_from": "the Materials Project"}, {"formula": "CaCu5", "space_group": "P6/mmm", "share_of_atoms": 0.3, "formation_energy_eV_per_atom": -0.1, "structure_is_from": "the Materials Project"}], "energy_above_that_mixture_meV_per_atom": 41}, "notes_on_the_results": {"notes": ["The strongest bonds, judged by their lengths, form layers, and the shortest contact between those is Ca–Ca at 4.09 Å.", "Another structure of this formula, one from Alexandria in space group Cmce, lies 31 meV per atom below the crystal. That structure has a formation energy of −0.079 eV per atom and 19.5 Å³ per atom, and is listed with 10 atoms in its primitive cell. On its own mesh of k-points, that structure's gap is zero in r²SCAN+rVV10.", "No lower state came from starting with parallel spins.", "The Ca–Ca contact of 4.09 Å isn't counted as a bond, but is at most 5% longer than the bonds in Ca metal, so the crystal's bonding may well be three-dimensional after all."]}, "run_times": {"relaxation_and_ground_state": ["The learned potential PET-MAD, first guess at the structure, which DFT may not use (5 atoms): 11 s on 4 vCPUs (AMD EPYC).", "r²SCAN+rVV10 single point, 4 runs (5 atoms): from 7 s (375 k-points, light settings) to 13 s (375 k-points, spin-polarised, light settings) on 4 vCPUs (Intel Xeon), summing to 44 s.", "r²SCAN+rVV10 relaxation, 2 runs (5 atoms, 6 steps): 6 s (882 k-points) and 8 s (405 k-points) on 16 vCPUs.", "r²SCAN+rVV10 single point with band energies (5 atoms, 450 k-points, bands at 202 k-points): 21 s on 4 vCPUs (Intel Xeon).", "Together these used 8.8 vCPU-minutes."]}}